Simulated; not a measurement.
{"formula": "C12H20N2O2S", "space_group": "P2_1", "property": "Bader charges", "method": {"name": "r²SCAN+rVV10, with Bader's analysis of the density", "program": "our DFT code", "known_error": "In our tests on over 100 crystals, our DFT code's and VASP's mean charges of an element differed by 0.01 e in the median, and by about 0.3 e at most, in perchlorates, where our DFT code's match a calculation with all the electrons."}, "notes": ["Sites are numbered by element in the order of the structure's list, and are given only where an element's atoms differ by 0.05 e or more.", "A Bader charge is not an oxidation state: in a salt it's usually smaller, and in an alloy it also counts how the atoms share the space.", "Our own script averages the atoms' charges, and gives any maximum of the density on a bond between two like atoms of a non-metal or metalloid to those atoms.", "The remaining notes are on the crystal's structure and ground state.", "In a crystal of molecules, the gap in r²SCAN+rVV10 was typically 35 to 45% narrower than by G₀W₀ in our tests."], "values": {"mean_charges_e": {"C": 0.33, "H": 0.04, "O": -1.22, "N": -1.39, "S": 0.38}, "charges_of_unlike_sites_e": {"C1": 0.02, "C2": 0.42, "C3": 0.43, "C4": -0.01, "C5": 0.02, "C6": 0.01, "C7": 0.03, "C8": 2.15, "C9": 0.46, "C10": 0.48, "C11": -0.02, "C12": -0.02, "H1": 0.02, "H2": 0.01, "H3": 0.0, "H4": 0.03, "H5": 0.0, "H6": 0.02, "H7": 0.03, "H8": 0.01, "H9": 0.49, "H10": 0.02, "H11": 0.05, "H12": 0.06, "H13": 0.02, "H14": 0.01, "H15": 0.01, "H16": -0.01, "H17": 0.04, "H18": 0.05, "H19": 0.01, "H20": 0.02, "O1": -1.16, "O2": -1.29, "N1": -1.29, "N2": -1.48}, "mean_basin_volumes_Å3": {"C": 8.0, "H": 6.7, "O": 15.5, "N": 15.2, "S": 32.7}}, "structure": {"cell": {"a": 5.117, "b": 8.435, "c": 15.588, "beta": 95.67}, "sites": [["C", "2a", 0.0339, 0, 0.0812], ["C", "2a", 0.0284, 0.5604, 0.7625], ["C", "2a", 0.0678, 0.1234, 0.1533], ["C", "2a", 0.0583, 0.1178, 0.5396], ["C", "2a", 0.0758, 0.7825, 0.1915], ["C", "2a", 0.1114, 0.9052, 0.2635], ["C", "2a", 0.1744, 0.8464, 0.109], ["C", "2a", 0.1861, 0.7628, 0.6671], ["C", "2a", 0.2573, 1.0042, 0.5842], ["C", "2a", 0.2546, 0.8496, 0.882], ["C", "2a", 0.4188, 0.0857, 0.6585], ["C", "2a", 0.4257, 0.932, 0.5194], ["H", "2a", 0.0482, 0.5621, 0.5166], ["H", "2a", 0.0824, 0.653, 0.4159], ["H", "2a", 0.0346, 0.8622, 0.3222], ["H", "2a", 0.1087, 0.0484, 0.0234], ["H", "2a", 0.133, 0.2526, 0.8216], ["H", "2a", 0.1437, 0.7595, 0.057], ["H", "2a", 0.1564, 0.223, 0.5181], ["H", "2a", 0.1763, 0.4773, 0.9344], ["H", "2a", 0.1989, 0.2192, 0.3186], ["H", "2a", 0.1774, 0.6726, 0.2114], ["H", "2a", 0.2404, 0.5401, 0.7736], ["H", "2a", 0.2763, 0.1543, 0.1664], ["H", "2a", 0.2925, 0.1236, 0.7072], ["H", "2a", 0.3208, 0.9305, 0.28], ["H", "2a", 0.3046, 0.8584, 0.4737], ["H", "2a", 0.3869, 0.8672, 0.1193], ["H", "2a", 0.415, 0.3616, 0.4488], ["H", "2a", 0.4297, 0.5079, 0.3111], ["H", "2a", 0.4884, 0.6909, 0.3659], ["H", "2a", 0.4909, 0.527, 0.5169], ["O", "2a", 0.0868, 0.8833, 0.6177], ["O", "2a", 0.42, 0.7319, 0.6831], ["N", "2a", 0.0128, 0.178, 0.3048], ["N", "2a", 0.0685, 0.7659, 0.8725], ["S", "2a", 0.4906, 0.9711, 0.8987]], "relaxed_in": "r²SCAN+rVV10", "starting_structure": "a measured one from the Crystallography Open Database"}, "ground_state": {"method": "r²SCAN+rVV10", "program": "our DFT code", "energy_above_hull_meV_per_atom": 127, "magnetic_order": "none"}, "notes_on_the_results": {"notes": ["The basins leave out 3% of the cell, where the density is under 0.001 electrons per bohr³."]}, "run_times": {"this_property": ["Our DFT code, r²SCAN+rVV10 single point with Bader charges (74 atoms, 72 k-points): 62 s on 16 vCPUs (Intel Xeon)."]}}